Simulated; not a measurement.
{"formula": "Ba6Lu2W3O18", "space_group": "R-3m", "property": "relaxed structure and formation energy", "method": {"name": "r²SCAN", "program": "dft", "known_error": "On oxides and halides in our tests, it missed measured formation enthalpies by 0.07 eV per atom and volumes by 1% on average. Its competing phases and elements may have used any of our builds. Put on one zero, their energies agreed within 0.13 meV per atom in nine of ten, but about one magnetic run in fifty ended in another state."}, "notes": ["A learned potential took the relaxation's first steps, and DFT finished it. No distortion of lower symmetry was looked for, except any that an order of spins or orbitals brings, so the crystal may be unstable against one.", "The values with spin–orbit coupling rest on a further run, with no atom moved. All the others leave it out.", "The hull is built from a list of measured and predicted phases of these elements, in the same method. Most of those were relaxed by a learned potential and then loosely by DFT, which in a few left the potential's cell as it was.", "In our tests the cohesive energies of 22 transition metals missed by 0.4 eV per atom on average, and a compound carries its elements' errors in proportion.", "A label such as Ba1 counts that element's sites, in the structure's order.", "The formation energy is relative to bcc Ba, hcp Lu (ferromagnetic in r²SCAN, unlike the real metal; the moments lower that metal by about 25 meV per Lu atom), bcc W and O₂ molecules.", "Our list of phases has no other structure of this formula, so none was compared.", "In a wide-gap oxide of Ti, V, Nb, Ta, Mo or W, the gap in r²SCAN is typically 0 to 15% below the measured edge of absorption, by our tests.", "With spin–orbit coupling a gap in r²SCAN is usually too narrow, so it needn't be nearer the real one than the gap without."], "structure": {"cell": {"a": 5.856, "c": 42.671}, "sites": [["Ba", "6c", 0, 0, 0.0876], ["Ba", "6c", 0, 0, 0.1875], ["Ba", "6c", 0, 0, 0.3636], ["Lu", "6c", 0, 0, 0.2753], ["W", "3a", 0, 0, 0], ["W", "6c", 0, 0, 0.4486], ["O", "18h", 0.155, 0.845, 0.418], ["O", "18h", 0.1559, 0.8441, 0.9742], ["O", "18h", 0.1582, 0.8418, 0.5304]], "relaxed_in": "r²SCAN", "before_relaxation": {"source": "a calculated one from the Materials Project", "space_group": "R-3m", "cell": {"a": 5.925, "c": 43.328}, "sites": [["Ba", "6c", 0, 0, 0.0878], ["Ba", "6c", 0, 0, 0.1867], ["Ba", "6c", 0, 0, 0.3633], ["Lu", "6c", 0, 0, 0.2756], ["W", "3a", 0, 0, 0], ["W", "6c", 0, 0, 0.4474], ["O", "18h", 0.1561, 0.8439, 0.4173], ["O", "18h", 0.1571, 0.8429, 0.9741], ["O", "18h", 0.159, 0.841, 0.5309]]}}, "values": {"formation_energy_eV_per_atom": -3.14, "energy_above_hull_meV_per_atom": 0, "cohesive_energy_eV_per_atom": 6.45, "band_gap_eV": 3.08, "gap_is_direct": false, "least_direct_gap_eV": 3.13, "density_g_per_cm3": 7.91, "volume_Å3_per_atom": 14.57, "magnetic_order": "none", "formation_energy_with_spin_orbit_eV_per_atom": -3.133, "band_gap_with_spin_orbit_eV": 2.95, "least_direct_gap_with_spin_orbit_eV": 2.95, "dimensions_of_bonding": 3, "is_polar": false, "nearest_neighbours_Å": {"W–O": 1.84, "Lu–O": 2.14, "Ba–O": 2.73}, "neighbours": {"Ba1 and Ba3": "12 O at 2.73 to 3.07 Å [BaO₁₂ cuboctahedron]", "Ba2": "12 O (3 at 2.82, 6 at 2.96 and 3 at 3.17 Å) [BaO₁₂ anticuboctahedron]", "Lu": "6 O (3 at 2.14 and 3 at 2.26 Å) [LuO₆ octahedron, angles 87 to 94°]", "W1 and W2": "6 O at 1.84 to 2.04 Å [WO₆ octahedron, uneven bonds, angles 84 to 98°]", "O1 and O2": "1 W at 1.93 to 2.04 Å, 1 Lu at 2.14 to 2.26 Å and 4 Ba at 2.80 to 3.17 Å", "O3": "1 W at 1.84 Å and 4 Ba (1 at 2.73, 1 at 2.82 and 2 at 2.96 Å)"}, "shortest_distances_of_other_pairs_Å": {"Ba–W": 3.58, "Ba–Lu": 3.58, "Ba–Ba": 3.82}, "lowest_mixture_of_other_formulas": [{"formula": "Ba3Lu2WO9", "space_group": "P-3m1", "share_of_atoms": 0.517, "formation_energy_eV_per_atom": -3.29, "structure_is_by_analogy": true}, {"formula": "Ba3W2O9", "space_group": "R-3c", "share_of_atoms": 0.483, "formation_energy_eV_per_atom": -2.919, "structure_is_from": "the Materials Project"}], "energy_above_that_mixture_meV_per_atom": -29}, "measured": ["Measured: volume 14.50 Å³/atom (diffraction)."], "notes_on_the_results": {"notes": ["Through its 12 O, Ba1 shares faces with 7 Ba, 3 Lu and 4 W, and corners with 9 Ba. Through its 12 O, Ba2 shares faces with 7 Ba, 1 Lu and 3 W, and corners with 9 Ba and 3 W. Through its 12 O, Ba3 shares faces with 6 Ba, 4 Lu and 4 W, and corners with 12 Ba. Through its 6 O, Lu shares faces with 8 Ba, and corners with 6 W. Through its 6 O, W1 shares faces with 8 Ba, and corners with 6 Lu. Through its 6 O, W2 shares faces with 7 Ba, and corners with 3 Ba and 3 Lu.", "The relaxed crystal is itself among the listed phases, one from the Materials Project, and the Materials Project or the COD lists a sample in its space group.", "No moments survive from a start with parallel spins.", "The band gap is indirect, from Γ to the zone-boundary point k = (0.5, 0, 0.5). The least direct gap lies at Γ. Here k is in the reciprocal axes of the conventional cell."]}, "run_times": {"relaxation_and_ground_state": ["r²SCAN single point, 2 runs (29 atoms): 15 s (16 k-points) and 28 s (25 k-points, spin-polarised) on 4 vCPUs (AMD EPYC).", "r²SCAN single point (29 atoms, 100 k-points): 12 s on 16 vCPUs (AMD EPYC).", "r²SCAN relaxation (29 atoms, 25 k-points, 8 steps): 15 s on 16 vCPUs (AMD EPYC).", "r²SCAN single point with band energies, 2 runs (29 atoms, 25 k-points): 11 s (bands at 30 k-points) and 14 s (bands at 39 k-points) on 16 vCPUs (AMD EPYC).", "r²SCAN+SOC single point with band energies, 2 runs (29 atoms, 16 k-points): 19 s (bands at 7 k-points) and 28 s (with a search for the band edges over many further k-points) on 16 vCPUs (AMD EPYC).", "Together these used 29 vCPU-minutes."]}}